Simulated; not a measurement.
{"formula": "Rb2KNaCl4", "space_group": "Imma", "property": "spin–orbit splittings at the band edges", "method": {"name": "r²SCAN with spin–orbit coupling", "program": "dft", "known_error": "In our tests on 11 semiconductors with no atom heavier than tellurium, r²SCAN's split-off energies were typically 5% under the measured ones (in Carrier and Wei, arXiv:cond-mat/0403409), while its gaps are usually too narrow, and its spin splittings have had only one test against measurement (Sakano et al., arXiv:1205.3005)."}, "notes": ["The bands, and so the gap, were made self-consistent with spin–orbit coupling, with no atom moved.", "The crystal has an inversion, which with time reversal keeps every level twofold, so no band's spins are split.", "The remaining notes are on the crystal's structure and ground state.", "The gap of a halide in r²SCAN+rVV10 is typically 25 to 35% too narrow, by our tests."], "caution": "Some of these results are doubtful; see the notes after them.", "values": {"r²SCAN_gap_without_the_coupling_eV": 5.6, "r²SCAN_gap_with_the_coupling_eV": 5.56, "valence_top_at": "Γ", "conduction_bottom_at": "Γ", "valence_spin_splitting_meV": 0, "valence_spin_splitting_coefficient_α_eV_Å": 0, "conduction_spin_splitting_meV": 0, "conduction_spin_splitting_coefficient_α_eV_Å": 0}, "structure": {"cell": {"a": 8.783, "b": 8.863, "c": 12.458}, "sites": [["Rb", "4a", 0, 0, 0], ["Rb", "4c", 0.25, 0.25, 0.25], ["K", "4b", 0, 0, 0.5], ["Na", "4d", 0.25, 0.25, 0.75], ["Cl", "8h", 0, 0.026, 0.7457], ["Cl", "8i", 0.2408, 0.25, 0.5154]], "relaxed_in": "r²SCAN+rVV10", "starting_structure": "a calculated one from the Alexandria database"}, "ground_state": {"method": "r²SCAN+rVV10", "program": "dft", "energy_above_hull_meV_per_atom": 33, "magnetic_order": "none"}, "notes_on_the_results": {"notes": ["Without the coupling, the valence edge at Γ has three levels within 5.9 meV. With it, the second pair of levels there lies 2.9 meV lower than the first, and the third 118 meV lower. The closest fit to one threefold level has a split-off energy of 116 meV. That doesn't count as a value, since without the coupling another level lies only 150 meV beyond them, and may be among those pairs.", "Without the coupling, the conduction edge isn't a threefold level that lies clear of the other bands, so it gets no split-off energy."]}, "run_times": {"this_property": ["r²SCAN single point, 2 runs (16 atoms): 12 s (3×3×3 k-mesh) and 19 s (72 k-points) on 4 vCPUs (Intel Xeon).", "r²SCAN single point with band energies (16 atoms, 3×3×3 k-mesh, bands at 55 k-points): 10 s on 16 vCPUs (Intel Xeon).", "r²SCAN single point with band energies (16 atoms, 3×3×3 k-mesh, bands at 4 k-points): 13 s on 4 vCPUs (Intel Xeon).", "r²SCAN+SOC single point with band energies (16 atoms, 3×3×3 k-mesh, with a search for the band edges over many further k-points): 17 s on 16 vCPUs (Intel Xeon).", "Together these used 10 vCPU-minutes."]}}